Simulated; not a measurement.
{"formula": "MgPd4Pt3", "space_group": "C2/m", "property": "relaxed structure and formation energy", "method": {"name": "r²SCAN", "program": "dft", "known_error": "On alloys and other crystals with few anions or none in our tests, it missed measured formation enthalpies by 0.05 eV per atom and volumes by 1.5% on average. Its competing phases and elements may have used any of our builds. Put on one zero, their energies agreed within 0.13 meV per atom in nine of ten, but about one magnetic run in fifty ended in another state."}, "notes": ["A learned potential took the relaxation's first steps, and DFT finished it. No distortion of lower symmetry was looked for, except any that an order of spins or orbitals brings, so the crystal may be unstable against one.", "The values with spin–orbit coupling rest on a further run, with no atom moved. All the others leave it out.", "The hull is built from a list of measured and predicted phases of these elements, in the same method. Most of those were relaxed by a learned potential and then loosely by DFT, which in a few left the potential's cell as it was.", "In our tests the cohesive energies of 22 transition metals missed by 0.4 eV per atom on average, and a compound carries its elements' errors in proportion.", "The states at the Fermi level are averaged over about 0.1 eV.", "A label such as Pd1 counts that element's sites, in the structure's order.", "The formation energy is relative to hcp Mg, fcc Pd (ferromagnetic in r²SCAN, unlike the real metal; the moments lower that metal by about 10 meV per Pd atom) and fcc Pt.", "Our list of phases has no other structure of this formula, so none was compared."], "caution": "Some of these results are doubtful; see the notes after them.", "structure": {"cell": {"a": 8.669, "b": 3.966, "c": 7.956, "beta": 117.65}, "sites": [["Mg", "2a", 0, 0, 0], ["Pd", "4i", 0.247, 0, 0.3724], ["Pd", "4i", 0.2519, 0, 0.8747], ["Pt", "2c", 0, 0, 0.5], ["Pt", "4i", 0.4977, 0, 0.2495]], "relaxed_in": "r²SCAN", "before_relaxation": {"source": "a calculated one from the Alexandria database", "space_group": "C2/m", "cell": {"a": 8.746, "b": 4.009, "c": 8.003, "beta": 117.64}, "sites": [["Mg", "2a", 0, 0, 0], ["Pd", "4i", 0.247, 0, 0.3726], ["Pd", "4i", 0.2519, 0, 0.8748], ["Pt", "2c", 0, 0, 0.5], ["Pt", "4i", 0.4976, 0, 0.2499]]}}, "values": {"formation_energy_eV_per_atom": -0.259, "energy_above_hull_meV_per_atom": 62, "cohesive_energy_eV_per_atom": 4.65, "band_gap_eV": 0.0, "states_at_fermi_level_per_eV_per_atom": 1.35, "unenhanced_sommerfeld_coefficient_mJ_per_K2_per_mol_of_atoms": 3.18, "density_g_per_cm3": 14.19, "volume_Å3_per_atom": 15.14, "magnetic_order": "none", "formation_energy_with_spin_orbit_eV_per_atom": -0.263, "band_gap_with_spin_orbit_eV": 0.0, "states_at_fermi_level_with_spin_orbit_per_eV_per_atom": 1.11, "dimensions_of_bonding": 3, "is_polar": false, "nearest_neighbours_Å": {"Mg–Pd": 2.73, "Pd–Pt": 2.74}, "neighbours": {"Mg": "8 Pd (2 at 2.73, 4 at 2.75 and 2 at 2.79 Å) and 4 Pt at 2.81 Å [cuboctahedron]", "Pd1": "1 Mg at 2.73 Å, 7 Pt at 2.76 to 2.79 Å and 4 Pd (2 at 2.80 and 2 at 2.82 Å) [cuboctahedron]", "Pd2": "5 Pt (1 at 2.74, 3 at 2.76 and 1 at 2.77 Å), 3 Mg (2 at 2.75 and 1 at 2.79 Å) and 4 Pd (2 at 2.80 and 2 at 2.82 Å) [cuboctahedron]", "Pt1": "8 Pd (4 at 2.76 and 4 at 2.78 Å) and 4 Pt at 2.80 Å [cuboctahedron]", "Pt2": "8 Pd at 2.74 to 2.79 Å, 2 Pt at 2.80 Å and 2 Mg at 2.81 Å [cuboctahedron]"}, "shortest_distances_of_other_pairs_Å": {"Mg–Mg": 3.97}, "lowest_mixture_of_other_formulas": [{"formula": "MgPd2Pt5", "space_group": "I4/mmm", "share_of_atoms": 0.5, "formation_energy_eV_per_atom": -0.351, "structure_is_from": "Alexandria"}, {"formula": "MgPd6Pt", "space_group": "Fm-3m", "share_of_atoms": 0.5, "formation_energy_eV_per_atom": -0.291, "structure_is_by_analogy": true}], "energy_above_that_mixture_meV_per_atom": 62}, "notes_on_the_results": {"notes": ["No lower state came from starting with parallel or opposed spins. The first, coarse run had moments, which died in the relaxation.", "Spin–orbit coupling's change in the states at the Fermi level is so large that it may come from a sharp peak in the density of states, and is then unreliable."]}, "run_times": {"relaxation_and_ground_state": ["The learned potential PET-MAD, first guess at the structure, which DFT may not use (8 atoms): 13 s on 4 vCPUs (AMD EPYC).", "r²SCAN single point, 16 runs (8 atoms): from 9 s (300 k-points, light settings) to 40 s (288 k-points, spin-polarised, light settings) on 4 vCPUs (AMD EPYC), summing to 6.1 min.", "r²SCAN single point, 5 runs: from 12 s (8 atoms, 810 k-points) to 27 s (16 atoms, 144 k-points, spin-polarised, light settings) on 16 vCPUs (AMD EPYC), summing to 92 s.", "r²SCAN relaxation, 2 runs (8 atoms, 375 k-points, spin-polarised): 27 s (7 steps) and 27 s (6 steps) on 16 vCPUs (AMD EPYC).", "r²SCAN single point with band energies (8 atoms, 400 k-points, bands at 546 k-points): 18 s on 16 vCPUs (AMD EPYC).", "r²SCAN single point with density of states (8 atoms, 192 k-points, 1,536-point k-mesh for the density of states): 10 s on 16 vCPUs (AMD EPYC).", "r²SCAN+SOC single point with density of states (8 atoms, 192 k-points, 1,536-point k-mesh for the density of states): 37 s on 16 vCPUs (AMD EPYC).", "Together these used 81 vCPU-minutes."]}}